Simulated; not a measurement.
{"formula": "Sr2AgGa", "space_group": "P2_1/m", "property": "optical response and colour of a metal", "method": {"name": "r²SCAN", "program": "dft", "known_error": "In our tests on 21 metals, its reflectance near 633 nm missed the measured one by 4 percentage points in the median, but by 19 to 28 in copper, TiN and AuAl₂, and in an earlier test by 38 in VN."}, "notes": ["The spectrum is that of independent particles, without local fields or spin–orbit coupling. The free electrons' damping isn't calculated, but taken as 0.1 eV. The transitions between bands are smeared by 0.1 eV, and their lifetimes, which would smooth peaks and dips, are left out.", "A reflectance is a flat surface's at normal incidence, and the colour is that of its mirror reflection in daylight. They and ε are means over polarisations. The film is free-standing and has that mean ε, and the sunlight is AM1.5G. The sphere is far smaller than the wavelength, and a value for a range is a mean over photon energy. The dip is the lowest clear local minimum from 390 to 750 nm, and its place is only rough.", "r²SCAN puts the filled d bands of Ag too high, so any transitions from them begin too low, in a true metal by some tenths of an eV.", "The lowest plasmon is taken as the first energy at which ε₁ rises through zero with an ε₂ under 2, or under 5 if that zero is sharp. The strongest peak of energy loss can lie far higher. Over 8 eV ε₁ often grazes zero, so the plasmon can be many eV wide, and another zero could have counted. Its energy hasn't been tested against measurement."], "values": {"unscreened_plasma_energy_of_free_electrons_eV": 2.7, "least_unscreened_plasma_energy_over_polarisations_eV": 1.55, "polarisation_of_plasmon_and_onset": "in the direction in which the crystal conducts best", "lowest_plasmon_eV": 9.56, "interband_onset_eV": null, "reflectance_percent": {"450 nm": 40, "550 nm": 50, "633 nm": 60, "650 nm": 61}, "permittivity_at_633_nm": {"ε1": -5.0, "ε2": 9.7}, "dip_in_reflectance": {"wavelength_nm": 450, "reflectance_percent": 40}, "interband_ε2": {"0.5 eV": 61, "0.75 eV": 50, "1 eV": 29, "1.25 eV": 16, "1.5 eV": 15, "2 eV": 9.1, "3 eV": 6.8, "5 eV": 3.0}, "plasmonic_quality_−ε1/ε2_at_633_nm": 0.52, "colour_CIELAB": {"L*": 76, "a*": 5, "b*": 11, "C*": 12}, "sunlight_absorbed_by_an_opaque_piece_percent": 41, "daylight_through_a_10_nm_film_percent": 46, "width_of_hyperbolic_range_eV": 0.0, "absorption_of_a_small_sphere_in_water_um2_per_um3": {"400 to 700 nm": 35, "700 to 1350 nm": 6.8}, "mean_interband_ε2_from_800_to_2500_nm": 33}, "structure": {"cell": {"a": 6.07, "b": 4.764, "c": 9.036, "beta": 105.05}, "sites": [["Sr", "2e", 0.2114, 0.25, 0.427], ["Sr", "2e", 0.7156, 0.25, 0.9298], ["Ag", "2e", 0.6697, 0.25, 0.2762], ["Ga", "2e", 0.1638, 0.25, 0.7772]], "relaxed_in": "r²SCAN", "starting_structure": "a calculated one from the Alexandria database"}, "ground_state": {"method": "r²SCAN", "program": "dft", "energy_above_hull_meV_per_atom": 46, "magnetic_order": "none"}, "notes_on_the_results": {"notes": ["The free electrons' plasma energy is 2.70 eV (4.1 along b, 1.6 at 32° from c and 1.5 at 47° from a). The plasmon is given for light polarised in the direction in which the crystal conducts best. That polarisation's ε₁ first rises through zero at 2.60 eV, but with an ε₂ of 4.7 that is too damped to count as a plasmon. With such a loss a zero counts only if its width is under a fifth of its energy, and this one's width is 1.71 eV. The lowest zero that is sharp, or has little loss, is the plasmon at 9.56 eV.", "Up to 8 eV, the mean ε₂ of the transitions between bands has a local peak of 4.3 at 4.4 eV. For light polarised in the direction in which the crystal conducts best, the ε₂ of the transitions between bands is already over 1 at 0.3 eV, the lowest energy that is looked at, so no onset is given. A clear window, in which it stays under 1 just above the plasmon, is looked for only where the plasmon lies under 5 eV.", "At 633 nm, by axis, ε is −7.0 + 4.5i along b, −4.6 + 12i nearly perpendicular to the bc plane and −3.3 + 13i at 9° from c. Depending on the polarisation, the reflectance runs from 52 to 70%, a contrast of 18 points.", "Between 0.5 and 5 eV, a small sphere of it in water absorbs with its most prominent peak at 2.28 eV, where its cross-section for each volume is 41 μm² per μm³ and ε is −2.9 + 3.6i for the polarisation that absorbs most. By 5 eV that cross-section has risen further, to 83. The sphere's plasmon needs ε₁ near −3.5 and a small ε₂.", "From 0.3 eV, the lowest energy that is looked at, to 1.63 eV, ε₁ is negative for one polarisation and positive for another, and that is the widest of several such stretches. But to count as hyperbolic it has to be larger in size than ε₂ in both, and no such range is 0.05 eV wide. Within that stretch it comes nearest at 0.31 eV, where ε is −121 + 133i along b and 43 + 46i at 32° from c."]}, "run_times": {"this_property": ["r²SCAN single point with independent-particle optics (8 atoms, 252 k-points, 142 bands, k·p interpolation between the k-points): 3.0 min on 4 vCPUs (Intel Xeon)."]}}